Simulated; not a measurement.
{"formula": "Nb3Rh4Cu", "space_group": "Pmma", "property": "plasma frequency and Fermi velocity", "method": {"name": "r²SCAN", "program": "The DFT code and BoltzTraP2 26.3.1", "known_error": "In our tests on 28 metals, its plasma frequencies missed the measured ones by 13% in the median and were mostly too high, most of all in the magnets Fe and FeSn, at 1.7 and 2.6 times the measured."}, "notes": ["BoltzTraP2 interpolated the bands from 1026 irreducible k-points. The sums over the Fermi surface are at 300 K, without spin–orbit coupling. The plasma frequency is Drude's, unscreened. All electrons are taken to have one mean free path λ, which isn't calculated. Correlations that make electrons heavier are left out."], "values": {"plasma_frequency_eV": 3.26, "rms_fermi_velocity_1e5_m_per_s": 3.15, "resistivity_times_mean_free_path_1e-16_ohm_m2": 15.8, "lowest_plasma_frequency_eV": 3.09, "highest_plasma_frequency_eV": 3.35, "resistivity_times_mean_free_path_along_best_axis_1e-16_ohm_m2": 14.6, "resistivity_times_mean_free_path_along_worst_axis_1e-16_ohm_m2": 18.9}, "structure": {"cell": {"a": 8.95, "b": 5.63, "c": 4.737}, "sites": [["Nb", "2a", 0, 0, 0], ["Nb", "2e", 0.25, 0, 0.3874], ["Nb", "2f", 0.25, 0.5, 0.3384], ["Rh", "4h", 0, 0.2552, 0.5], ["Rh", "4k", 0.25, 0.2586, 0.8641], ["Cu", "2b", 0, 0.5, 0]], "relaxed_in": "r²SCAN", "starting_structure": "a calculated one from the Alexandria database"}, "ground_state": {"method": "r²SCAN", "program": "dft", "energy_above_hull_meV_per_atom": 29, "magnetic_order": "none"}, "notes_on_the_results": {"notes": ["The plasma frequency is 3.35 eV along a, 3.34 along c and 3.09 along b, with a root mean square of 3.26. On their own k-mesh, these sums have 0.61 states per eV and atom at the Fermi level.", "The resistivity times λ is 14.6 × 10⁻¹⁶ Ω m² along a, 14.7 along c and 18.9 along b, with a harmonic mean of 15.8."]}, "run_times": {"this_property": ["r²SCAN single point with band energies, 8 runs (16 atoms, 180 k-points): from 10 s (bands at 69 k-points) to 56 s (bands at 320 k-points) on 16 vCPUs, summing to 5.6 min.", "BoltzTraP2, band interpolation and Boltzmann transport, 4 runs (16 atoms, 10 bands): from 3 s (69 irreducible k-points) to 9 s (1,026 irreducible k-points) on 4 vCPUs (AMD EPYC), summing to 19 s.", "Together these used 91 vCPU-minutes."]}}